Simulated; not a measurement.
{"formula": "K3Tb(PO4)2", "space_group": "P2_1/m", "property": "phonon spectrum", "method": {"name": "harmonic phonons by finite displacements in r²SCAN", "program": "Our DFT code for the forces and phonopy 4.13 for the interpolation, with our own scripts for the force constants and sums", "known_error": "In our tests of r²SCAN on insulators without moments, the highest optical frequency at Γ, without any longitudinal shift, was typically 1.3% from the measured one (91 crystals) and the entropy at 298 K 1.2% (62), with nine in ten within about 6 and 4%, but one soft polar mode was 30% too low."}, "notes": ["The force constants are from frozen waves at 8 distinct wavevectors, on a superlattice that is at least 11 Å across.", "The LO–TO splitting is from Born charges and ε∞ found by perturbation theory in our DFT code with r²SCAN.", "The optical frequencies at Γ are without the shift of the longitudinal modes.", "The sums over the modes are given whether or not the crystal survives to each temperature, and leave out anharmonicity and thermal expansion.", "The sums also lack the part of the 4f electrons that are held in the core.", "An instability between the calculated wavevectors could be missed, as could a weak one to a uniform strain.", "The Debye temperature is that of a Debye spectrum with the same mean frequency, and can lie far from the usual one, which rests on the sound waves.", "The dispersion's lines are in the reciprocal axes of the conventional cell, and run from Γ up to the wave that doubles the primitive cell. A point with * is interpolated, which is least sure for the lowest branches, and can make a real mode imaginary. At ζ = 0 the longitudinal modes have their shift for that direction.", "Wavevectors q are in the reciprocal axes of the conventional cell.", "Our tests of these vibrations against measurement had no crystal with a partly filled 4f shell in the core.", "The remaining notes are on the crystal's structure and ground state.", "Tb is calculated as trivalent, with its 4f electrons held in the core, so their moment and levels are left out. Its PAW file is pslibrary's, regenerated with an added f projector that was set by agreement with VASP.", "Tb's filled 4f level can really lie above the anions' bands, and narrow the gap greatly.", "The gap in r²SCAN is usually too narrow, unless a real 4f level lies inside it."], "values": {"has_imaginary_modes": false, "highest_frequency_cm-1": 1130, "optical_frequencies_at_gamma_cm-1": [42, 75, 86, 93, 97, 101, 102, 112, 112, 113, 118, 118, 124, 126, 132, 133, 142, 144, 152, 154, 154, 154, 164, 170, 178, 184, 184, 186, 186, 187, 191, 194, 194, 197, 199, 214, 215, 218, 228, 233, 234, 242, 245, 251, 254, 389, 401, 408, 412, 412, 422, 449, 463, 534, 541, 555, 556, 566, 567, 574, 579, 582, 584, 597, 610, 933, 936, 965, 971, 980, 981, 995, 1002, 1003, 1008, 1027, 1051, 1062, 1072, 1101, 1108], "highest_longitudinal_frequency_at_gamma_cm-1": 1130, "frequencies_at_zone_boundary_cm-1": {"q = (0, 0, 1/2)": [36, 37, 48, 52, 76, 92, 97, 99, 102, 103, 111, 115, 115, 117, 123, 123, 124, 126, 130, 142, 144, 154, 154, 155, 157, 165, 167, 176, 179, 180, 184, 186, 192, 192, 193, 196, 196, 205, 213, 213, 224, 224, 227, 244, 249, 249, 280, 285, 389, 400, 409, 413, 415, 420, 449, 463, 534, 540, 556, 556, 567, 571, 576, 579, 584, 587, 604, 611, 932, 936, 965, 971, 980, 981, 998, 1002, 1003, 1025, 1049, 1056, 1076, 1099, 1106, 1112], "q = (1/2, 0, 0)": [38, 50, 51, 78, 80, 83, 86, 92, 93, 98, 110, 114, 117, 123, 125, 130, 135, 137, 142, 143, 144, 149, 155, 158, 162, 163, 164, 173, 173, 181, 185, 188, 188, 192, 192, 193, 203, 203, 212, 218, 221, 232, 238, 242, 243, 250, 257, 260, 391, 404, 404, 411, 419, 420, 444, 467, 535, 546, 550, 556, 565, 568, 571, 581, 582, 586, 606, 612, 933, 936, 967, 971, 980, 981, 995, 1002, 1002, 1008, 1031, 1069, 1071, 1078, 1119, 1124], "q = (1/2, 0, 1/2)": [50, 54, 64, 72, 80, 84, 87, 91, 96, 101, 115, 118, 120, 127, 128, 128, 132, 137, 137, 144, 145, 146, 150, 161, 161, 170, 171, 172, 173, 176, 181, 188, 189, 194, 195, 195, 201, 204, 208, 214, 221, 224, 236, 243, 249, 249, 251, 269, 392, 403, 407, 413, 418, 422, 444, 467, 535, 545, 550, 556, 562, 565, 576, 581, 582, 591, 604, 609, 932, 936, 967, 971, 980, 981, 993, 1002, 1002, 1028, 1039, 1059, 1075, 1076, 1111, 1125], "q = (0, 1/2, 0)": [67, 67, 77, 77, 91, 91, 104, 104, 111, 111, 114, 114, 119, 119, 128, 128, 134, 134, 145, 145, 156, 156, 158, 158, 163, 163, 176, 176, 180, 180, 183, 183, 191, 191, 200, 200, 205, 205, 212, 212, 224, 224, 233, 233, 245, 245, 266, 266, 397, 397, 415, 415, 418, 418, 454, 454, 546, 546, 550, 550, 565, 565, 576, 576, 592, 592, 604, 604, 932, 932, 966, 966, 989, 989, 1003, 1003, 1022, 1022, 1051, 1051, 1077, 1077, 1107, 1107], "q = (0, 1/2, 1/2)": [71, 71, 80, 80, 90, 90, 97, 97, 107, 107, 112, 112, 119, 119, 126, 126, 134, 134, 141, 141, 150, 150, 157, 157, 162, 162, 175, 175, 184, 184, 186, 186, 190, 190, 194, 194, 206, 206, 218, 218, 219, 219, 237, 237, 251, 251, 266, 266, 398, 398, 413, 413, 420, 420, 452, 452, 546, 546, 548, 548, 564, 564, 578, 578, 594, 594, 602, 602, 932, 932, 966, 966, 988, 988, 1003, 1003, 1022, 1022, 1048, 1048, 1079, 1079, 1109, 1109], "q = (1/2, 1/2, 0)": [77, 77, 86, 86, 94, 94, 105, 105, 112, 112, 117, 117, 129, 129, 137, 137, 141, 141, 143, 143, 151, 151, 157, 157, 167, 167, 171, 171, 178, 178, 181, 181, 187, 187, 195, 195, 208, 208, 214, 214, 220, 220, 229, 229, 242, 242, 267, 267, 404, 404, 412, 412, 422, 422, 452, 452, 544, 544, 549, 549, 561, 561, 577, 577, 591, 591, 602, 602, 932, 932, 966, 966, 991, 991, 999, 999, 1031, 1031, 1050, 1050, 1080, 1080, 1101, 1101], "q = (1/2, 1/2, 1/2)": [77, 77, 90, 90, 93, 93, 97, 97, 113, 113, 115, 115, 125, 125, 134, 134, 142, 142, 142, 142, 149, 149, 156, 156, 164, 164, 170, 170, 175, 175, 180, 180, 191, 191, 198, 198, 206, 206, 212, 212, 221, 221, 234, 234, 245, 245, 269, 269, 404, 404, 412, 412, 423, 423, 451, 451, 544, 544, 548, 548, 560, 560, 579, 579, 593, 593, 600, 600, 932, 932, 965, 965, 989, 989, 999, 999, 1033, 1033, 1048, 1048, 1075, 1075, 1106, 1106]}, "dispersion_cm-1": {"(ζ, 0, 0)": {"ζ = 0": [0, 0, 0, 42, 75, 86, 93, 97, 101, 102, 112, 113, 113, 118, 119, 124, 126, 133, 133, 142, 144, 152, 154, 154, 163, 163, 170, 183, 184, 184, 186, 186, 188, 191, 194, 195, 199, 202, 215, 218, 228, 233, 234, 240, 242, 251, 254, 277, 389, 401, 408, 412, 412, 422, 449, 463, 534, 547, 555, 556, 567, 567, 574, 579, 584, 585, 610, 611, 933, 936, 966, 971, 980, 981, 995, 1002, 1003, 1011, 1027, 1061, 1062, 1101, 1107, 1130], "ζ = 1/4*": [26, 31, 46, 52, 81, 84, 88, 93, 99, 105, 107, 115, 115, 116, 123, 126, 129, 136, 139, 141, 148, 150, 154, 156, 159, 167, 167, 175, 180, 184, 186, 187, 188, 191, 193, 194, 200, 203, 214, 221, 223, 232, 233, 242, 243, 250, 254, 270, 390, 402, 405, 411, 416, 421, 446, 465, 534, 546, 552, 556, 566, 568, 572, 580, 583, 586, 608, 612, 933, 936, 966, 971, 980, 981, 995, 1002, 1003, 1009, 1029, 1064, 1066, 1089, 1114, 1128], "ζ = 1/2": [38, 50, 51, 78, 80, 83, 86, 92, 93, 98, 110, 114, 117, 123, 125, 130, 135, 137, 142, 143, 144, 149, 155, 158, 162, 163, 164, 173, 173, 181, 185, 188, 188, 192, 192, 193, 203, 203, 212, 218, 221, 232, 238, 242, 243, 250, 257, 260, 391, 404, 404, 411, 419, 420, 444, 467, 535, 546, 550, 556, 565, 568, 571, 581, 582, 586, 606, 612, 933, 936, 967, 971, 980, 981, 995, 1002, 1002, 1008, 1031, 1069, 1071, 1078, 1119, 1124]}, "(0, ζ, 0)": {"ζ = 0": [0, 0, 0, 55, 75, 86, 93, 101, 102, 103, 113, 113, 115, 117, 123, 124, 126, 132, 133, 142, 144, 152, 154, 154, 154, 163, 170, 178, 184, 185, 186, 186, 187, 194, 194, 197, 199, 214, 215, 218, 218, 228, 234, 236, 245, 251, 254, 294, 390, 403, 408, 412, 412, 422, 449, 463, 541, 541, 555, 556, 566, 567, 574, 582, 584, 584, 597, 610, 933, 936, 965, 971, 981, 992, 995, 1003, 1009, 1027, 1051, 1062, 1072, 1097, 1101, 1108], "ζ = 1/4*": [37, 43, 68, 74, 90, 90, 99, 99, 105, 107, 112, 114, 119, 122, 125, 126, 130, 136, 141, 143, 146, 151, 152, 156, 157, 164, 168, 176, 180, 185, 188, 188, 190, 193, 199, 199, 201, 210, 211, 216, 221, 226, 232, 236, 236, 251, 259, 283, 394, 402, 408, 413, 416, 422, 449, 460, 541, 544, 552, 554, 565, 566, 574, 579, 589, 590, 598, 608, 931, 934, 965, 969, 987, 992, 999, 1003, 1015, 1025, 1051, 1057, 1072, 1089, 1105, 1106], "ζ = 1/2": [67, 67, 77, 77, 91, 91, 104, 104, 111, 111, 114, 114, 119, 119, 128, 128, 134, 134, 145, 145, 156, 156, 158, 158, 163, 163, 176, 176, 180, 180, 183, 183, 191, 191, 200, 200, 205, 205, 212, 212, 224, 224, 233, 233, 245, 245, 266, 266, 397, 397, 415, 415, 418, 418, 454, 454, 546, 546, 550, 550, 565, 565, 576, 576, 592, 592, 604, 604, 932, 932, 966, 966, 989, 989, 1003, 1003, 1022, 1022, 1051, 1051, 1077, 1077, 1107, 1107]}, "(0, 0, ζ)": {"ζ = 0": [0, 0, 0, 42, 75, 86, 93, 97, 101, 102, 112, 113, 113, 118, 119, 124, 126, 133, 133, 142, 146, 152, 154, 154, 163, 166, 170, 178, 184, 184, 186, 186, 187, 191, 194, 196, 199, 199, 215, 218, 225, 233, 234, 242, 245, 251, 254, 299, 389, 401, 409, 412, 412, 422, 449, 463, 534, 541, 555, 556, 567, 574, 575, 579, 584, 586, 604, 610, 933, 936, 965, 971, 980, 981, 995, 1002, 1003, 1027, 1047, 1062, 1072, 1101, 1106, 1111], "ζ = 1/4*": [22, 26, 41, 54, 70, 81, 92, 98, 101, 105, 112, 114, 115, 119, 120, 124, 126, 129, 132, 142, 146, 153, 154, 155, 160, 166, 172, 172, 182, 182, 185, 187, 188, 191, 195, 196, 197, 202, 213, 216, 224, 228, 229, 243, 248, 250, 265, 295, 389, 400, 409, 413, 413, 422, 449, 463, 534, 541, 555, 556, 567, 572, 576, 579, 584, 587, 604, 610, 933, 936, 965, 971, 980, 981, 996, 1002, 1003, 1026, 1048, 1059, 1074, 1100, 1106, 1111], "ζ = 1/2": [36, 37, 48, 52, 76, 92, 97, 99, 102, 103, 111, 115, 115, 117, 123, 123, 124, 126, 130, 142, 144, 154, 154, 155, 157, 165, 167, 176, 179, 180, 184, 186, 192, 192, 193, 196, 196, 205, 213, 213, 224, 224, 227, 244, 249, 249, 280, 285, 389, 400, 409, 413, 415, 420, 449, 463, 534, 540, 556, 556, 567, 571, 576, 579, 584, 587, 604, 611, 932, 936, 965, 971, 980, 981, 998, 1002, 1003, 1025, 1049, 1056, 1076, 1099, 1106, 1112]}}, "density_of_states": {"bin_width_cm-1": 100, "percent_of_modes": [9, 34, 14, 1, 8, 12, 2, 0, 0, 8, 9, 2]}, "mean_frequency_cm-1": 407, "mean_frequency_by_element_cm-1": {"K": 142, "Tb": 132, "P": 644, "O": 481}, "debye_temperature_of_the_mean_frequency_K": 781, "widest_gap_cm-1": 318, "branch_groups": [{"branches": 48, "range_cm-1": [0, 302], "kinetic_energy_percent": {"O": 42, "K": 37, "Tb": 12}}, {"branches": 6, "range_cm-1": [389, 424], "kinetic_energy_percent": {"O": 99}}, {"branches": 2, "range_cm-1": [444, 467], "kinetic_energy_percent": {"O": 98}}, {"branches": 12, "range_cm-1": [534, 613], "kinetic_energy_percent": {"O": 75, "P": 24}}, {"branches": 2, "range_cm-1": [931, 936], "kinetic_energy_percent": {"O": 98}}, {"branches": 2, "range_cm-1": [965, 971], "kinetic_energy_percent": {"O": 95}}, {"branches": 12, "range_cm-1": [980, 1130], "kinetic_energy_percent": {"O": 58, "P": 42}}], "zero_point_energy_meV_per_atom": 75.7, "vibrational_free_energy_meV_per_atom": {"50 K": 75, "100 K": 73, "200 K": 62, "298 K": 43, "600 K": -48, "1000 K": -222}, "vibrational_entropy_J_per_K_mol_atoms": {"50 K": 1.7, "100 K": 6.4, "200 K": 14.9, "298 K": 21.5, "600 K": 35.7, "1000 K": 47.6}, "isochoric_heat_capacity_J_per_K_mol_atoms": {"50 K": 4.0, "100 K": 9.6, "200 K": 15.0, "298 K": 18.0, "600 K": 22.3, "1000 K": 23.8}, "isochoric_specific_heat_at_298_K_J_per_g_K": 0.541, "mean_on_site_force_constant_N_per_m": {"K": 52, "Tb": 219, "P": 1014, "O": 317}, "rms_displacement_along_one_axis_at_298_K_Å": {"K": 0.114, "Tb": 0.077, "P": 0.075, "O": 0.107}, "rms_displacement_along_one_axis_at_0_K_Å": {"K": 0.058, "Tb": 0.032, "P": 0.041, "O": 0.062}, "rms_displacement_by_axis_at_298_K_Å": {"K": {"a": 0.11, "b": 0.123, "c": 0.107}, "Tb": {"a": 0.078, "b": 0.08, "c": 0.074}, "P": {"a": 0.077, "b": 0.078, "c": 0.071}, "O": {"a": 0.109, "b": 0.113, "c": 0.098}}}, "structure": {"cell": {"a": 7.377, "b": 5.62, "c": 9.381, "beta": 90.78}, "sites": [["K", "2e", 0.0052, 0.25, 0.1906], ["K", "2e", 0.2983, 0.25, 0.9185], ["K", "2e", 0.8649, 0.25, 0.5898], ["Tb", "2e", 0.5064, 0.25, 0.2899], ["P", "2e", 0.3133, 0.25, 0.5732], ["P", "2e", 0.73, 0.25, 0.9108], ["O", "2e", 0.2177, 0.25, 0.4252], ["O", "2e", 0.5175, 0.25, 0.5431], ["O", "2e", 0.6723, 0.25, 0.0687], ["O", "2e", 0.9359, 0.25, 0.8978], ["O", "4f", 0.2602, 0.026, 0.6587], ["O", "4f", 0.3489, 0.5262, 0.1641]], "relaxed_in": "r²SCAN", "starting_structure": "a measured one from the Crystallography Open Database"}, "ground_state": {"method": "r²SCAN", "program": "our DFT code", "energy_above_hull_meV_per_atom": 0, "magnetic_order_without_4f_moments": "none"}, "notes_on_the_results": {"notes": ["The zone's boundary is listed only where a wave doubles the cell. The softest mode there has 48% of its kinetic energy on Tb, 24% on O and 18% on K, and moves the atoms mostly along b. O moves furthest."]}, "run_times": {"this_property": ["Our DFT code, r²SCAN single point (28 atoms, 32 k-points): 38 s on 4 vCPUs (AMD EPYC).", "Our DFT code, r²SCAN single point, 214 runs: from 10 s (28 atoms, 32 k-points) to 32 s (56 atoms, 16 k-points) on 16 vCPUs, summing to 65 min.", "Our DFT code, r²SCAN DFPT permittivity and Born charges with their ground state (28 atoms, 24 k-points): 14 min on 4 vCPUs (Intel Xeon Platinum 8375C).", "phonopy, phonon spectrum and thermal properties from given force constants (28 atoms): 8 s on 4 vCPUs (AMD EPYC).", "phonopy, phonon density of states from given force constants (28 atoms): 4 s on 4 vCPUs (AMD EPYC).", "phonopy, phonon dispersion from given force constants (28 atoms): 2 s on 4 vCPUs (AMD EPYC).", "Together these used 18 vCPU-hours."]}}